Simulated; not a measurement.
{"formula": "AgBS2", "space_group": "R3c", "property": "point defect", "of": {"defect": "interstitial Ag"}, "method": {"name": "HSE06 supercell at one k-point, with the atoms held where r²SCAN left them after a search in PBEsol, and corrected for its size", "program": "VASP 6.6.1, with our DFT code for the band gap and the permittivities, and pydefect 0.10.1 for the correction"}, "notes": ["Charges from +3 to −1 were calculated, in a supercell of 48 atoms whose images lie 10.2 Å apart. There, at one mean-value k-point, away from Γ, VASP relaxed twelve defect structures with PBEsol, and then, with r²SCAN, the best at each charge that the defect held. A relaxation stops, often at its first step in the second functional, once it is predicted to gain under 4 meV more in the first or 8 meV in the second, and that gain is counted. One that runs out of steps may have up to 50 meV left. The size correction (after Kumagai and Oba) uses a static permittivity of 5.0 to 7.4 by axis.", "Where Ag has a partly filled d or f shell, its levels are less sure, since its structures and spins come from semilocal functionals, and a hybrid too can misplace such a shell.", "Only its likeliest places were calculated, so a lower one may have been missed. Only the nearest neighbours are listed, so longer bonds may be left out.", "The remaining notes are on the crystal's structure and ground state.", "r²SCAN puts Cu's and Ag's filled d levels too high, so such a compound's gap is typically 0.6 to 1.1 eV too narrow, and can close."], "caution": "Some of these results are doubtful; see the notes after them.", "values": {"host_band_gap_eV": 3.04, "stable_charges": [1, -1], "further_charges_may_be_stable": true, "transition_levels": [{"charges": "+1/-1", "above_valence_band_eV": 2.14, "below_conduction_band_eV": 0.89}]}, "structure": {"cell": {"a": 15.517, "c": 7.322}, "sites": [["Ag", "18b", 0.0131, 0.4686, 0], ["B", "18b", 0.021, 0.1208, 0.6265], ["S", "18b", 0.0429, 0.2461, 0.6417], ["S", "18b", 0.131, 0.0229, 0.1217]], "relaxed_in": "r²SCAN", "starting_structure": "a guess, made by putting other elements into another crystal's structure, and relaxing or resizing it with learned potentials"}, "ground_state": {"method": "r²SCAN", "program": "our DFT code", "energy_above_hull_meV_per_atom": 0, "magnetic_order": "none"}, "notes_on_the_results": {"notes": ["VASP then ran HSE06 on three of the defect's structures and on the perfect cell, with the atoms held. Those are the states that were stable in r²SCAN or might become so, with any other spin that lay lowest in PBEsol but that neither of the two could hold, and the hybrid hasn't tested any other charge. The valence-band top is the perfect cell's highest level, moved by r²SCAN's step from its k-point to the true top, and the gap of 3.0 eV is HSE06's by our DFT code.", "As the Fermi level rises through the gap, the defect's charge goes from +1 to −1. (+1/−1) lies 2.14 eV above the valence-band top and 0.89 eV below the conduction-band bottom. It takes more than one electron at once, but there the charge 0 lies 0.09 eV higher, so near that a negative U isn't shown.", "Counting from the valence-band top, the study from r²SCAN's energies, in the same gap, has (+1/−1) at 2.02 eV.", "At a charge of +1, it has 3 S at 2.44 to 2.62 Å and 2 Ag at 2.88 to 2.93 Å, and one Ag atom has moved 1.0 Å away from it. At a charge of −1, it has 2 S at 2.47 to 2.79 Å and 3 Ag at 2.67 to 2.78 Å, and one Ag atom has moved 1.9 Å off its site.", "HSE06 often makes so wide a gap too narrow, by a few tenths of an eV or, in the widest, by over 2 eV, so levels may lie further from one edge or both than is given, and one just inside the true gap may be missed.", "The remaining notes are on the crystal's structure and ground state.", "Only estimates put some other structures of this formula higher, so one may still be lower. They rest partly on stored DFT results in our DFT code's r²SCAN+rVV10, shifted by a fit to the scale of our DFT code's r²SCAN, and partly on a structure that a learned potential relaxed, and DFT didn't."], "on_the_method": {"known_error": "This sort of defect wasn't checked systematically, but donors' levels deeper than 0.1 eV were 0.3 eV from measured ones on average, and anion vacancies' 0.5 eV."}}, "run_times": {"this_property": ["Our DFT code, r²SCAN single point (24 atoms, 28 k-points): 29 s on 4 vCPUs (Intel Xeon).", "Our DFT code, HSE06 single point with band energies (24 atoms, 28 k-points, bands at 2 k-points): 3.8 min on 16 vCPUs (AMD EPYC).", "Our DFT code, r²SCAN single point with band energies (24 atoms, 54 k-points, bands at 4 k-points): 52 s on 4 vCPUs (Intel Xeon).", "Our DFT code, r²SCAN DFPT Γ-point phonons, permittivity and Born charges with their ground state (24 atoms, 32 k-points, further k-points of its own for the field's response): 95 s on 16 vCPUs (AMD EPYC).", "pydefect, finite-size charge corrections, 13 runs: 2 to 3 s each on 4 vCPUs, summing to 29 s.", "Its runs, timed or not, include those on the perfect crystal, and the semilocal search for the defect's structures."]}}